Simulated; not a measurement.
{"formula": "Sc3RhGa3", "space_group": "C2/m", "property": "plasma frequency and Fermi velocity", "method": {"name": "r²SCAN", "program": "The DFT code and BoltzTraP2 26.3.1", "known_error": "In our tests on 28 metals, its plasma frequencies missed the measured ones by 13% in the median and were mostly too high, most of all in the magnets Fe and FeSn, at 1.7 and 2.6 times the measured."}, "notes": ["BoltzTraP2 interpolated the bands from 5514 irreducible k-points. The sums over the Fermi surface are at 300 K, without spin–orbit coupling. The plasma frequency is Drude's, unscreened. All electrons are taken to have one mean free path λ, which isn't calculated. Correlations that make electrons heavier are left out."], "values": {"plasma_frequency_eV": 2.44, "rms_fermi_velocity_1e5_m_per_s": 3.15, "resistivity_times_mean_free_path_1e-16_ohm_m2": 28.1, "lowest_plasma_frequency_eV": 1.63, "highest_plasma_frequency_eV": 3.3, "resistivity_times_mean_free_path_along_best_axis_1e-16_ohm_m2": 16.4, "resistivity_times_mean_free_path_along_worst_axis_1e-16_ohm_m2": 49.8}, "structure": {"cell": {"a": 10.264, "b": 4.08, "c": 13.318, "beta": 109.21}, "sites": [["Sc", "4i", 0.027, 0, 0.3809], ["Sc", "4i", 0.1042, 0, 0.9233], ["Sc", "4i", 0.232, 0, 0.2342], ["Rh", "4i", 0.2584, 0, 0.6013], ["Ga", "4i", 0.3694, 0, 0.4581], ["Ga", "4i", 0.3872, 0, 0.9243], ["Ga", "4i", 0.4768, 0, 0.7676]], "relaxed_in": "r²SCAN", "starting_structure": "a calculated one from the Alexandria database"}, "ground_state": {"method": "r²SCAN", "program": "dft", "energy_above_hull_meV_per_atom": 44, "magnetic_order": "none"}, "notes_on_the_results": {"notes": ["The plasma frequency is 3.30 eV along b, 2.09 at 5° from the normal to the bc plane and 1.63 at 5° from c, with a root mean square of 2.44. On their own k-mesh, these sums have 0.43 states per eV and atom at the Fermi level.", "The resistivity times λ is 16.4 × 10⁻¹⁶ Ω m² along b, 39.1 at 8° from the normal to the bc plane and 49.8 at 8° from c, with a harmonic mean of 28.1."]}, "run_times": {"this_property": ["r²SCAN single point with band energies, 13 runs (14 atoms, 200 k-points): from 8 s (bands at 82 k-points) to 84 s (bands at 1,378 k-points) on 16 vCPUs (AMD EPYC), summing to 9.6 min.", "BoltzTraP2, band interpolation and Boltzmann transport, 4 runs (14 atoms): from 3 s (10 bands, 82 irreducible k-points) to 13 s (11 bands, 1,796 irreducible k-points) on 4 vCPUs (AMD EPYC), summing to 24 s.", "BoltzTraP2, band interpolation and Boltzmann transport (14 atoms, 11 bands, 5,514 irreducible k-points): 1.7 min on 32 vCPUs (AMD EPYC).", "Together these used 3.5 vCPU-hours."]}}